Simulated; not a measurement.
{"formula": "Ca2Rh3GaGe4", "space_group": "P-4m2", "property": "band gap", "method": {"name": "HSE06, without phonons or spin–orbit coupling", "program": "dft", "known_error": "In our tests HSE06 closed several narrow gaps, of up to 0.3 eV, and an optical one of 0.75 eV. A zero can also be false where the real crystal has a lower symmetry."}, "values": {"band_gap_eV": 0.0}, "structure": {"cell": {"a": 4.156, "c": 10.532}, "sites": [["Ca", "2g", 0, 0.5, 0.2539], ["Rh", "1a", 0, 0, 0], ["Rh", "2g", 0, 0.5, 0.6248], ["Ga", "1b", 0.5, 0.5, 0], ["Ge", "1c", 0.5, 0.5, 0.5], ["Ge", "1d", 0, 0, 0.5], ["Ge", "2g", 0, 0.5, 0.858]], "relaxed_in": "r²SCAN", "starting_structure": "a calculated one from the Alexandria database"}, "ground_state": {"method": "r²SCAN", "program": "dft", "energy_above_hull_meV_per_atom": 115, "band_gap_eV": 0.0, "magnetic_order": "none"}, "run_times": {"this_property": ["HSE06 single point with band energies (10 atoms, 147 k-points, bands at 8 k-points): 50 s on 16 vCPUs (Intel Xeon)."]}}